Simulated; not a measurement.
{"formula": "ScZrCu10", "space_group": "Pmmm", "property": "electric field gradients and quadrupole couplings", "method": {"name": "r²SCAN", "program": "dft", "known_error": "In our tests on 74 crystals, 83 quadrupole couplings of various elements lay typically 10% from the measured ones, and within 25% four times in five, though small ones can be far off."}, "notes": ["The gradients are for atoms at rest. Vzz is the tensor's principal value of largest size. A coupling is the size of eQVzz/h, for the isotope's tabulated quadrupole moment Q (Stone, IAEA, INDC(NDS)-0833, 2021). A site's number counts its element's sites in the structure's order."], "caution": "Some of these results are doubtful; see the notes after them.", "structure": {"cell": {"a": 4.06, "b": 4.82, "c": 8.366}, "sites": [["Sc", "1a", 0, 0, 0], ["Zr", "1g", 0, 0.5, 0.5], ["Cu", "1d", 0.5, 0, 0.5], ["Cu", "1f", 0.5, 0.5, 0], ["Cu", "2q", 0, 0, 0.3321], ["Cu", "2r", 0, 0.5, 0.1655], ["Cu", "4v", 0.5, 0.2518, 0.2521]], "relaxed_in": "r²SCAN", "starting_structure": "a calculated one from the Alexandria database"}, "values": {"sites": {"Sc": {"Vzz_1e21_V_per_m2": 3.5, "asymmetry": 0.07, "isotope": "45Sc", "quadrupole_coupling_size_MHz": 18.6, "highest_NQR_line_MHz": 3.99}, "Zr": {"Vzz_1e21_V_per_m2": 6.56, "asymmetry": 0.13, "isotope": "91Zr", "quadrupole_coupling_size_MHz": 27.9, "highest_NQR_line_MHz": 8.35}, "Cu1": {"Vzz_1e21_V_per_m2": 3.94, "asymmetry": 0.53, "Vzz_axis": "along b", "isotope": "63Cu", "quadrupole_coupling_size_MHz": 20.9, "highest_NQR_line_MHz": 10.9}, "Cu2": {"Vzz_1e21_V_per_m2": 4.77, "asymmetry": 0.36, "Vzz_axis": "along b", "isotope": "63Cu", "quadrupole_coupling_size_MHz": 25.4, "highest_NQR_line_MHz": 13.0}, "Cu3": {"Vzz_1e21_V_per_m2": -4.44, "asymmetry": 0.05, "Vzz_axis": "along a", "isotope": "63Cu", "quadrupole_coupling_size_MHz": 23.6, "highest_NQR_line_MHz": 11.8}, "Cu4": {"Vzz_1e21_V_per_m2": -3.91, "asymmetry": 0.14, "Vzz_axis": "along a", "isotope": "63Cu", "quadrupole_coupling_size_MHz": 20.8, "highest_NQR_line_MHz": 10.4}, "Cu5": {"Vzz_1e21_V_per_m2": 4.36, "asymmetry": 0.42, "Vzz_axis": "at 59° to its shortest bond (to Cu)", "isotope": "63Cu", "quadrupole_coupling_size_MHz": 23.2, "highest_NQR_line_MHz": 11.9}}}, "ground_state": {"method": "r²SCAN", "program": "dft", "energy_above_hull_meV_per_atom": 55, "magnetic_order": "none"}, "notes_on_the_results": {"notes": ["By Löwdin's projections, Cu2's d orbitals hold 9.77 electrons, and dxy + dx²−y² − (dxz + dyz)/2 − dz² is −0.01, with z along the axis of Vzz; Cu3's d orbitals hold 9.72 electrons, and dxy + dx²−y² − (dxz + dyz)/2 − dz² is −0.02, with z along the axis of Vzz; Cu5's d orbitals hold 9.77 electrons, and dxy + dx²−y² − (dxz + dyz)/2 − dz² is −0.01, with z along the axis of Vzz. These counts move charge from anions to cations, so they compare only between sites with like neighbours, and to about 0.03 electron. A positive imbalance makes Vzz more positive, but uneven p orbitals, which aren't counted, often outweigh it.", "At Sc and Zr, a coarser mesh of k-points may change the gradient by up to a quarter, or by 0.04 × 10²¹ V/m² where it is small."]}, "run_times": {"this_property": ["r²SCAN single point with electric field gradients (12 atoms, 1,144 k-points): 96 s on 16 vCPUs (Intel Xeon).", "r²SCAN single point with electric field gradients (12 atoms, 540 k-points): 2.0 min on 4 vCPUs (Intel Xeon).", "r²SCAN single point (12 atoms, 540 k-points): 2.8 min on 4 vCPUs (Intel Xeon).", "Together these used 45 vCPU-minutes."]}}